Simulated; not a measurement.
{"material": "amorphous SiO₂/largely crystalline HfO₂ with an oxide layer of 50% Ca and 50% La", "family": "dipole layers between amorphous silica and largely crystalline hafnia", "design": {"dopant": "Ca", "codopant": "La", "share": 50}, "added_cations_1e14_per_cm2": {"Ca": 3.63, "La": 3.63}, "method": "Learned potentials made this structure. NEP89 quenched the two films, and PET-MAD relaxed them, and then, with every mass set to 25 u, melted the middle of the stack at 5000 K, held it at 3200 K for 4.5 ps, cooled it to 1400 K in 9 ps and then to 100 K, and relaxed it. r²SCAN at 500 eV (PAW, Γ point, dipole correction) then relaxed it for up to 12 steps, towards 0.12 eV/Å. Atoms tagged 0 stayed where the potentials put them, and those tagged 2 moved as one body. The undoped stacks' and crystalline oxides' values were calculated beforehand in the DFT code, with the same PAW files. A threshold shift is the vacuum step of a blank, which is the same stack with a layer of HfO₂, less this stack's.", "check_against_measurements": "This method missed its check: for six elements, differences between mean shifts were 0.32 V off, where 0.25 was allowed and predicting no change gives 0.44. That supports a large change's direction, and not its size. The other quantities are unchecked. No measured shift was compared for Ca.", "limits": "There is no silicon channel, gate metal or fixed charge, and the layer was put at the interface by hand. The potentials have no explicit long-range electrostatics. PET-MAD's energies favour large dipoles more than r²SCAN's do, so it probably exaggerates differences between layers. The slab's free faces can set its gap. The melt's height is fixed by an assumed volume for each oxide, which the added thickness mostly repeats.", "note": "This is one small glass. Its step scatters from glass to glass by 0.6 to 1.2 V, depending on the layer, so only the mean of many is a prediction. A state's shares are as the DFT code divides it among the atoms, and another division would give other shares.", "zero_of_the_shifts": "The blank only adds HfO₂ to HfO₂, which should shift nothing, yet its vacuum step lies 0.26 ± 0.05 V from that of the stack with no layer, for an unknown cause. So the zero of these shifts is unsure by about that much, and those from the blank were mostly more negative than the measured ones.", "threshold_shift_of_all_cells_V": {"mean": -0.722, "standard_error": 0.076, "cells": 127, "mean_from_the_stack_with_no_layer": -0.454}, "r2SCAN": {"vacuum_step_hafnia_less_silica_eV": -0.696, "slab_gap_eV": 3.898, "highest_filled_state_shares": {"Si": 0.0, "O": 0.95, "Hf": 0.04, "Ca": 0.0, "La": 0.0}, "lowest_empty_state_shares": {"Si": 0.01, "O": 0.47, "Hf": 0.35, "Ca": 0.02, "La": 0.15}, "threshold_shift_V": -0.571, "largest_force_left_eV_per_angstrom": 0.661, "dopants": {"Ca": {"effective_coordination_number": 4.38, "oxygen_bond_angstrom": 2.325, "share_of_its_oxygens_on_Si": 0.5, "share_of_its_oxygens_on_Hf": 0.6}, "La": {"effective_coordination_number": 6.27, "oxygen_bond_angstrom": 2.501, "share_of_its_oxygens_on_Si": 0.35, "share_of_its_oxygens_on_Hf": 0.65}}, "Si_O_Si_bridges": 43, "oxygens_on_one_Si": 11, "O_O_bonds": 0}, "structure_from_the_learned_potentials": {"cell_angstrom": [10.5, 10.5, 29.0], "elements": "Si O Si O O O O O O Si O O Si O O O Si O O O Si O O O Si O O O O O Si O Si Si Si Si Si Si O O O O O Si Si O O O Si O O Si O Si Si O O Si O Si O O O O Si O O O O O Si O O O O Hf O O O O Hf O O Hf O Hf Hf O O O O O Hf O Hf O Hf O Hf Hf Hf O Hf O Hf O Hf O Hf O O Hf O O Hf O Hf O O O O O O Hf Hf Hf Hf O O O O Hf O O O O O O O O O Hf O O Ca O O La Ca O O La Ca La O Ca O O O O O La", "tags": "110101100111101110000000111110101111000111001001001010011001101110010001122221121222121211112112111212122211222112112211121112211222222211112212111111111111111111", "positions_angstrom": [[6.7, 4.917, 10.719], [8.43, 5.9, 14.743], [9.562, 9.841, 6.483], [5.86, 2.537, 15.158], [8.583, 8.67, 5.875], [1.933, 3.567, 12.351], [7.154, 8.926, 10.689], [3.155, 3.699, 8.038], [9.185, 4.072, 5.778], [4.754, 1.498, 15.781], [4.208, 1.638, 11.724], [3.413, 10.368, 10.049], [6.547, 7.938, 9.557], [2.905, 9.26, 7.77], [4.352, 7.074, 11.917], [7.79, 2.575, 13.02], [3.495, 8.997, 9.242], [1.441, 1.63, 7.473], [7.373, 2.01, 5.957], [2.531, 6.176, 7.488], [7.741, 3.559, 6.409], [5.068, 5.57, 7.767], [2.299, 7.861, 5.547], [6.284, 1.317, 8.229], [3.185, 0.481, 11.532], [1.337, 2.966, 9.791], [6.924, 9.43, 13.427], [1.683, 9.762, 14.79], [1.941, 6.157, 11.995], [8.574, 0.166, 7.5], [7.919, 9.284, 12.111], [7.752, 3.458, 8.065], [5.041, 6.087, 13.014], [6.915, 2.55, 9.117], [3.248, 9.921, 14.304], [8.455, 2.744, 11.555], [7.122, 0.737, 6.972], [2.515, 6.272, 5.87], [0.587, 4.054, 7.493], [3.086, 9.771, 12.654], [7.861, 1.92, 10.288], [3.492, 5.541, 9.911], [2.121, 0.061, 5.569], [1.067, 1.28, 5.904], [2.206, 4.979, 13.111], [4.037, 5.784, 5.393], [10.129, 0.573, 5.57], [2.552, 7.962, 10.11], [3.575, 5.255, 8.322], [0.416, 9.106, 6.994], [8.172, 4.35, 11.142], [7.108, 8.424, 6.574], [9.306, 8.39, 19.196], [5.492, 5.781, 6.207], [1.964, 9.177, 6.444], [4.992, 8.346, 9.23], [5.927, 6.65, 14.183], [1.657, 3.068, 8.21], [7.347, 8.009, 8.133], [1.134, 2.57, 11.335], [6.682, 6.381, 10.066], [6.373, 9.893, 6.414], [1.334, 5.099, 14.441], [3.796, 5.117, 13.598], [3.078, 6.709, 10.962], [0.985, 2.749, 5.195], [1.237, 5.369, 5.322], [5.994, 3.682, 9.879], [6.233, 7.219, 5.941], [6.572, 4.59, 5.881], [0.334, 4.105, 5.892], [5.855, 4.958, 12.125], [8.903, 0.054, 12.165], [2.282, 8.191, 21.984], [0.519, 3.258, 23.799], [4.031, 7.078, 22.271], [5.777, 5.671, 21.785], [3.721, 9.878, 18.804], [0.89, 6.907, 20.144], [7.536, 0.451, 23.736], [5.938, 0.749, 19.571], [4.027, 3.262, 23.798], [0.526, 0.449, 23.742], [4.025, 1.827, 22.273], [6.446, 4.423, 18.838], [0.531, 7.075, 22.278], [0.32, 9.983, 16.322], [7.523, 3.261, 23.795], [5.921, 2.018, 18.135], [10.391, 4.58, 19.096], [1.174, 9.634, 19.691], [3.41, 7.854, 17.254], [9.274, 4.41, 23.372], [7.661, 1.559, 20.194], [5.476, 5.953, 19.653], [2.27, 0.414, 21.787], [9.776, 10.316, 19.753], [1.897, 5.929, 18.105], [5.06, 8.911, 16.935], [2.273, 4.41, 23.372], [2.33, 0.866, 19.35], [5.775, 2.942, 21.977], [10.394, 6.711, 18.393], [4.024, 5.702, 23.739], [0.521, 1.824, 22.27], [4.038, 8.51, 23.799], [7.559, 7.897, 18.34], [6.992, 8.335, 16.285], [5.776, 4.412, 23.366], [7.531, 8.51, 23.797], [5.782, 8.194, 21.976], [1.905, 4.85, 19.772], [5.669, 0.229, 16.224], [9.274, 5.67, 21.792], [4.377, 3.269, 18.282], [2.204, 3.026, 18.788], [9.284, 9.663, 23.368], [9.285, 8.192, 21.984], [4.12, 1.706, 20.102], [6.437, 9.551, 18.664], [3.925, 4.603, 19.815], [0.536, 8.507, 23.805], [10.095, 1.239, 15.415], [7.832, 7.79, 14.49], [2.519, 8.168, 18.976], [7.527, 1.826, 22.266], [5.784, 9.66, 23.368], [0.737, 8.193, 17.346], [4.169, 8.847, 15.044], [5.779, 0.418, 21.785], [7.522, 5.703, 23.744], [7.531, 7.077, 22.272], [4.028, 0.451, 23.741], [2.272, 2.938, 21.987], [9.28, 0.417, 21.781], [2.268, 5.666, 21.789], [5.744, 7.0, 17.96], [0.413, 1.562, 20.076], [3.882, 7.219, 20.146], [8.601, 6.285, 17.615], [0.525, 5.699, 23.749], [2.283, 9.66, 23.373], [7.315, 6.819, 20.126], [9.273, 2.945, 21.979], [2.974, 6.025, 16.099], [8.761, 3.489, 16.189], [8.807, 7.98, 12.607], [6.824, 4.875, 16.478], [5.308, 2.837, 13.022], [3.672, 2.05, 16.813], [1.589, 1.035, 11.61], [0.004, 2.521, 17.578], [0.218, 9.57, 12.967], [7.862, 0.781, 14.934], [1.478, 0.68, 17.512], [8.392, 4.308, 20.028], [9.4, 0.32, 17.889], [9.326, 9.141, 15.088], [3.854, 0.938, 14.494], [10.076, 2.739, 11.778], [4.53, 4.666, 16.881], [9.598, 4.129, 14.25]]}, "structure_after_r2SCAN": {"cell_angstrom": [10.5, 10.5, 29.0], "elements": "Si O Si O O O O O O Si O O Si O O O Si O O O Si O O O Si O O O O O Si O Si Si Si Si Si Si O O O O O Si Si O O O Si O O Si O Si Si O O Si O Si O O O O Si O O O O O Si O O O O Hf O O O O Hf O O Hf O Hf Hf O O O O O Hf O Hf O Hf O Hf Hf Hf O Hf O Hf O Hf O Hf O O Hf O O Hf O Hf O O O O O O Hf Hf Hf Hf O O O O Hf O O O O O O O O O Hf O O Ca O O La Ca O O La Ca La O Ca O O O O O La", "tags": "110101100111101110000000111110101111000111001001001010011001101110010001122221121222121211112112111212122211222112112211121112211222222211112212111111111111111111", "positions_angstrom": [[6.767, 4.865, 10.819], [8.464, 6.242, 14.508], [9.562, 9.841, 6.483], [5.679, 2.737, 15.101], [8.583, 8.67, 5.875], [1.862, 3.608, 12.343], [7.106, 9.021, 10.562], [3.155, 3.699, 8.038], [9.185, 4.072, 5.778], [4.53, 1.691, 15.608], [4.136, 1.832, 11.467], [3.503, 10.429, 9.879], [6.547, 7.89, 9.55], [2.905, 9.26, 7.77], [4.342, 7.093, 11.894], [7.706, 2.427, 13.113], [3.522, 8.981, 9.217], [1.441, 1.63, 7.473], [7.373, 2.01, 5.957], [2.531, 6.176, 7.488], [7.741, 3.559, 6.409], [5.068, 5.57, 7.767], [2.299, 7.861, 5.547], [6.284, 1.317, 8.229], [3.207, 0.599, 11.308], [1.287, 3.034, 9.774], [6.844, 9.611, 13.219], [1.677, 9.951, 14.537], [1.899, 6.185, 11.942], [8.574, 0.166, 7.5], [7.822, 9.551, 11.922], [7.752, 3.458, 8.065], [4.982, 6.115, 13.024], [6.856, 2.592, 9.099], [3.227, 10.045, 14.012], [8.436, 2.236, 11.649], [7.122, 0.737, 6.972], [2.515, 6.272, 5.87], [0.587, 4.054, 7.493], [3.182, 9.876, 12.396], [7.748, 1.89, 10.216], [3.475, 5.564, 9.899], [2.121, 0.061, 5.569], [1.067, 1.28, 5.904], [2.123, 5.034, 13.09], [4.037, 5.784, 5.393], [10.129, 0.573, 5.57], [2.556, 8.008, 10.107], [3.575, 5.255, 8.322], [0.416, 9.106, 6.994], [8.124, 4.147, 11.34], [7.108, 8.424, 6.574], [8.983, 8.808, 18.833], [5.492, 5.781, 6.207], [1.964, 9.177, 6.444], [4.984, 8.253, 9.2], [5.842, 6.693, 14.222], [1.657, 3.068, 8.21], [7.347, 8.009, 8.133], [1.103, 2.616, 11.309], [6.783, 6.369, 10.16], [6.373, 9.893, 6.414], [1.165, 5.205, 14.357], [3.693, 5.206, 13.594], [3.061, 6.737, 10.946], [0.985, 2.749, 5.195], [1.237, 5.369, 5.322], [5.988, 3.749, 9.874], [6.233, 7.219, 5.941], [6.572, 4.59, 5.881], [0.334, 4.105, 5.892], [5.831, 4.973, 12.183], [8.688, 0.461, 11.816], [1.915, 8.433, 21.734], [0.152, 3.5, 23.549], [3.664, 7.32, 22.02], [5.41, 5.913, 21.535], [3.382, 10.191, 19.17], [0.546, 7.195, 19.881], [7.168, 0.693, 23.486], [5.427, 0.77, 19.364], [3.66, 3.504, 23.547], [0.159, 0.691, 23.492], [3.658, 2.069, 22.022], [6.156, 4.612, 18.6], [0.164, 7.317, 22.027], [0.348, 10.278, 16.065], [7.156, 3.503, 23.545], [5.551, 2.097, 17.97], [10.201, 4.855, 18.791], [0.72, 9.973, 19.479], [3.213, 8.399, 17.152], [8.907, 4.652, 23.122], [7.328, 1.357, 19.887], [5.136, 6.16, 19.342], [1.903, 0.656, 21.537], [9.256, 10.794, 19.418], [1.663, 6.231, 17.832], [4.986, 8.969, 16.494], [1.906, 4.652, 23.122], [1.931, 1.174, 19.312], [5.408, 3.184, 21.727], [10.19, 7.015, 18.104], [3.657, 5.944, 23.488], [0.154, 2.066, 22.02], [3.671, 8.752, 23.549], [7.298, 8.088, 18.153], [7.015, 8.588, 16.078], [5.409, 4.654, 23.116], [7.164, 8.752, 23.547], [5.415, 8.436, 21.725], [1.658, 5.16, 19.51], [5.374, 0.376, 16.071], [8.907, 5.912, 21.541], [4.088, 3.446, 18.064], [1.94, 3.303, 18.555], [8.917, 9.905, 23.118], [8.918, 8.434, 21.734], [3.771, 2.039, 19.911], [5.981, 9.621, 18.368], [3.648, 4.817, 19.578], [0.169, 8.749, 23.554], [10.216, 1.504, 15.088], [7.898, 8.134, 14.317], [2.212, 8.587, 18.871], [7.16, 2.068, 22.016], [5.417, 9.902, 23.117], [0.564, 8.498, 17.111], [4.074, 8.867, 14.683], [5.412, 0.66, 21.535], [7.155, 5.945, 23.494], [7.164, 7.32, 22.021], [3.661, 0.693, 23.49], [1.905, 3.18, 21.737], [8.913, 0.659, 21.53], [1.901, 5.908, 21.539], [5.517, 7.112, 17.56], [0.002, 1.917, 19.832], [3.524, 7.394, 19.89], [8.351, 6.429, 17.54], [0.158, 5.941, 23.499], [1.916, 9.902, 23.122], [6.964, 7.048, 19.886], [8.906, 3.187, 21.729], [2.813, 6.416, 15.952], [8.467, 3.558, 15.803], [8.95, 8.469, 12.436], [6.558, 5.112, 16.2], [5.355, 2.742, 12.89], [3.375, 2.298, 16.505], [1.586, 1.068, 11.471], [0.006, 2.904, 17.154], [0.077, 10.127, 12.876], [7.794, 1.23, 15.383], [1.317, 0.912, 17.384], [8.17, 4.78, 19.648], [9.097, 0.851, 17.479], [9.291, 9.48, 14.937], [3.809, 1.073, 14.232], [10.058, 2.64, 11.787], [4.248, 4.899, 16.714], [9.353, 4.35, 13.819]]}, "run_times": ["melt and quench of 2 cells with the learned potential PET-MAD, 64 runs (162 atoms): 2,109 to 5,651 s each on 4 vCPUs (AMD EPYC, Intel Xeon).", "r²SCAN relaxation, 128 runs (162 atoms): 99 to 1,797 s each on 16 vCPUs (AMD EPYC, Intel Xeon).", "HSE06 single point, 4 runs (162 atoms): 420 to 709 s each on 16 vCPUs (AMD EPYC)."]}